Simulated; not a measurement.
{"formula": "Bi2OS2", "space_group": "Ibam", "property": "effective masses", "method": {"name": "r²SCAN+rVV10 without spin–orbit coupling or phonons, as the bare bands' conductivity masses, averaged over each edge's carriers at 300 K", "program": "The DFT code and BoltzTraP2 26.3.1", "known_error": "Without spin–orbit coupling, masses in compounds of Tl, Pb, Bi, Po or At can be far off, and in our tests on two lead chalcogenides were about four times the measured ones or more."}, "notes": ["The layers lie in the ac plane.", "A carrier's mass is the harmonic mean over directions.", "The distance to the next band is the least at one k-point, among the states within 0.1 eV of the edge.", "Spin–orbit coupling on its heavy atoms can change the masses markedly.", "Coordinates of k are in the reciprocal axes of the conventional cell.", "The remaining notes are on the crystal's structure and ground state.", "Without spin–orbit coupling, the gap in r²SCAN+rVV10 of a compound of Pb, Bi or Po can be far wider than the real one, as it is in PbTe and Bi₂Te₃.", "With spin–orbit coupling a gap in r²SCAN+rVV10 is usually too narrow, so it needn't be nearer the real one than the gap without."], "caution": "The crystal's structure or ground state is in some doubt; see the notes after the results.", "values": {"electron_mass_mₑ": 0.36, "electron_masses_by_direction_mₑ": {"along a": 0.19, "along b": 0.57, "along c": 0.69}, "electron_mass_within_layers_mₑ": 0.3, "electron_density_of_states_mass_mₑ": 0.67, "effective_density_of_conduction_states_at_300_K_per_cm3": 1.4e+19, "conduction_bottom_at": "near k = (0.45, 0, 0)", "distance_to_the_next_conduction_band_eV": 0.46, "hole_mass_mₑ": 0.56, "hole_masses_by_direction_mₑ": {"along b": 0.3, "along c": 0.79, "along a": 1.2}, "hole_mass_within_layers_mₑ": 0.95, "hole_density_of_states_mass_mₑ": 1.0, "effective_density_of_valence_states_at_300_K_per_cm3": 2.6e+19, "valence_top_at": "near k = (0, 0, 0.61)", "distance_to_the_next_valence_band_eV": 0.29}, "structure": {"cell": {"a": 6.828, "b": 11.128, "c": 5.698}, "sites": [["Bi", "8j", 0.2225, 0.0954, 0], ["O", "4a", 0, 0, 0.25], ["S", "8j", 0.1516, 0.3691, 0]], "relaxed_in": "r²SCAN+rVV10", "starting_structure": "a calculated one from the Alexandria database"}, "ground_state": {"method": "r²SCAN+rVV10", "program": "dft", "energy_above_hull_meV_per_atom": 78, "magnetic_order": "none"}, "notes_on_the_results": {"notes": ["The remaining notes are on the crystal's structure and ground state.", "The crystal lies 78 meV per atom above another structure of this formula, one from the Materials Project in space group P4/nmm."]}, "run_times": {"this_property": ["r²SCAN+rVV10 single point with band energies, 2 runs (10 atoms, 48 k-points): 7 s (bands at 1 k-point) and 10 s (bands at 48 k-points) on 4 vCPUs (AMD EPYC).", "r²SCAN+rVV10 single point with band energies, 5 runs (10 atoms, 48 k-points): from 10 s (bands at 249 k-points) to 16 s (bands at 320 k-points) on 16 vCPUs (AMD EPYC), summing to 64 s.", "BoltzTraP2, band interpolation and Boltzmann transport (10 atoms, 6 bands, 790 irreducible k-points): 23 s on 4 vCPUs (Intel Xeon).", "Together these used 20 vCPU-minutes."]}}